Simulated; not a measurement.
{"formula": "Mn3Ni2RhP3", "space_group": "Amm2", "property": "orbital make-up of the electronic states", "method": {"name": "r²SCAN, with Löwdin's projections of the states", "program": "our DFT code", "known_error": "In our tests on 61 crystals, our DFT code and VASP agreed within 0.05 eV on a centre and 1 point on a share nine times in ten, but another choice of orbitals often changes a share by 10 to 60% of itself, and typically moves a centre by 0.1 eV, or by 0.3 for an early metal's d and 0.7 for a metal's p."}, "notes": ["Our DFT code projects the states on free atoms' orbitals, made orthogonal by Löwdin's method, and our own script averages over energy, so counts and shares are approximate.", "A shell's centre is the mean energy of the middle 80% of its filled states, over all its element's atoms, and its marks are the means around their 10% and 90% points. Its count includes its share of the bonds, so a formally empty shell has one too.", "Energies are from the Fermi level, and states are counted down to −12 eV, or −17 for P 3p. A shell may have gaps between its marks, so its centre is a mean and needn't be a level. Weight in a distant band can pull a mark far out, and the centre too.", "Densities of states are of both spins, and are converged to about 5%, except beside narrow peaks and in dips. Those at the Fermi level are averaged over about 0.1 eV, so beside a steep edge they take in its tail.", "The rest of the states lies in shells that aren't named, such as most elements' outer s, or in no orbital, as between the atoms. Most metals' empty p shells aren't projected on, so their neighbours' counts and shares take in part of that weight.", "The remaining notes are on the crystal's structure and ground state.", "r²SCAN can give a metal moments that are too large, or that the real one lacks, and can choose the wrong order.", "r²SCAN's large moments on Mn made several metals' volumes over 5% too large in our tests."], "caution": "The crystal's structure or ground state is in some doubt; see the notes after the results.", "structure": {"cell": {"a": 3.516, "b": 10.459, "c": 6.091}, "sites": [["Mn", "2a", 0, 0, 0], ["Mn", "4d", 0, 0.2079, 0.4068], ["Ni", "4e", 0.5, 0.133, 0.7322], ["Rh", "2b", 0.5, 0, 0.3599], ["P", "2a", 0, 0, 0.6209], ["P", "4e", 0.5, 0.1648, 0.0983]], "relaxed_in": "r²SCAN", "starting_structure": "a calculated one, made by putting other elements into a structure from the Materials Project or the Crystallography Open Database and relaxing it with the learned potential PET-OMat"}, "values": {"filled_shells": {"Mn 3d": {"electrons_per_atom": 5.6, "centre_eV": -3.13, "lower_mark_eV": -5.4, "upper_mark_eV": -1.1}, "Ni 3d": {"electrons_per_atom": 8.9, "centre_eV": -2.62, "lower_mark_eV": -4.8, "upper_mark_eV": -1.2}, "Rh 4d": {"electrons_per_atom": 8.3, "centre_eV": -3.71, "lower_mark_eV": -6.5, "upper_mark_eV": -1.4}, "P 3p": {"electrons_per_atom": 3.9, "centre_eV": -5.44, "lower_mark_eV": -7.6, "upper_mark_eV": -1.6}}, "states_at_the_fermi_level_per_eV_per_atom": 0.34, "mean_states_per_eV_per_atom_in_ranges_from_the_fermi_level": {"−1.5 to 0 eV": 0.55, "−0.3 to 0 eV": 0.38, "0 to 0.3 eV": 0.39, "0 to 1.5 eV": 0.58}, "shares_at_the_fermi_level_percent": {"Mn 3d": 43, "Ni 3d": 19, "P 3p": 18, "Rh 4d": 12, "the rest": 9}, "states_at_the_fermi_level_per_eV_per_atom_of_its_element": {"Mn 3d": 0.44, "Ni 3d": 0.28, "Rh 4d": 0.36, "P 3p": 0.19}}, "ground_state": {"method": "r²SCAN", "program": "our DFT code", "energy_above_hull_meV_per_atom": 14, "magnetic_order": "antiferromagnetic"}, "notes_on_the_results": {"notes": ["Within 1.5 eV of the Fermi level the density of states, per eV and atom and averaged over about 0.1 eV, is highest (0.89) at +1.15 eV. Within 1.5 eV of the Fermi level it is lowest (0.30) at −0.70 eV.", "The remaining notes are on the crystal's structure and ground state.", "Against the structure on which the magnetic orders were first compared, the lowest one's relaxation strains the crystal by up to 1.3% and shifts atoms by up to 0.07 Å."]}, "run_times": {"this_property": ["Our DFT code, r²SCAN single point with density of states (18 atoms, 245 k-points, 1,690-point k-mesh for the density of states, spin-polarised): 2.3 min on 16 vCPUs (AMD EPYC)."]}}